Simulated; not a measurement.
{"formula": "C15H16N4O2", "space_group": "P-1", "property": "relaxed structure and formation energy", "method": {"name": "r²SCAN+rVV10", "program": "dft", "known_error": "On molecular and organic crystals with hydrogen in our tests, none with a Hubbard U, it put 14 formation energies 0.1 eV per atom below their measured enthalpies, and made volumes 5% too small, on average. Its competing phases and elements may have used any of our builds. Put on one zero, their energies agreed within 0.13 meV per atom in nine of ten, but about one magnetic run in fifty ended in another state."}, "notes": ["The hull is built from a list of measured and predicted phases of these elements, in the same method. Most of those were relaxed by a learned potential and then loosely by DFT, which in a few left the potential's cell as it was.", "The formation energy leaves out zero-point energy, which matters with so much hydrogen.", "The cohesive energy is relative to free atoms, and not to free molecules.", "An organic compound can lie far above the hull and still keep, since its bonds change only over high barriers.", "The groups are judged by their atoms' distances, and leave out bonds to metals.", "A label such as C1 counts that element's sites, in the structure's order.", "The formation energy is relative to graphite, H₂ molecules, O₂ molecules and N₂ molecules.", "Our list of phases has no other structure of this formula, so none was compared.", "In a crystal of molecules, the gap in r²SCAN+rVV10 was typically 35 to 45% narrower than by G₀W₀ in our tests."], "structure": {"cell": {"a": 8.147, "b": 8.948, "c": 10.46, "alpha": 99.32, "beta": 103.28, "gamma": 114.97}, "sites": [["C", "2i", 0.0137, 0.2832, 0.0111], ["C", "2i", 0.0293, 0.8328, 0.9122], ["C", "2i", 0.041, 0.9817, 0.762], ["C", "2i", 0.1339, 0.7529, 0.1066], ["C", "2i", 0.17, 0.4011, 0.6977], ["C", "2i", 0.1888, 0.5669, 0.7359], ["C", "2i", 0.2111, 0.9783, 0.9501], ["C", "2i", 0.1956, 0.3382, 0.5776], ["C", "2i", 0.2353, 0.6771, 0.6552], ["C", "2i", 0.2431, 0.4499, 0.4981], ["C", "2i", 0.2648, 0.6174, 0.5355], ["C", "2i", 0.2725, 0.2831, 0.2922], ["C", "2i", 0.3146, 0.8993, 0.1475], ["C", "2i", 0.3295, 0.5874, 0.3478], ["C", "2i", 0.3554, 0.0142, 0.0704], ["H", "2i", 0.0126, 0.9857, 0.328], ["H", "2i", 0.1082, 0.6657, 0.1692], ["H", "2i", 0.1535, 0.3958, 0.0398], ["H", "2i", 0.1346, 0.3199, 0.7641], ["H", "2i", 0.1687, 0.6097, 0.8314], ["H", "2i", 0.183, 0.2107, 0.5499], ["H", "2i", 0.2501, 0.8055, 0.6837], ["H", "2i", 0.2836, 0.9, 0.4574], ["H", "2i", 0.3274, 0.219, 0.3568], ["H", "2i", 0.3596, 0.3237, 0.2268], ["H", "2i", 0.373, 0.609, 0.2587], ["H", "2i", 0.4198, 0.095, 0.5152], ["H", "2i", 0.4247, 0.922, 0.2408], ["H", "2i", 0.4207, 0.2694, 0.8823], ["H", "2i", 0.4945, 0.127, 0.1004], ["H", "2i", 0.5335, 0.5417, 0.096], ["O", "2i", 0.2849, 0.0101, 0.4865], ["O", "2i", 0.4707, 0.6124, 0.0919], ["N", "2i", 0.0772, 0.1601, 0.2083], ["N", "2i", 0.2138, 0.0676, 0.8534], ["N", "2i", 0.2854, 0.4351, 0.3773], ["N", "2i", 0.3202, 0.7002, 0.4395]], "relaxed_in": "r²SCAN+rVV10", "before_relaxation": {"source": "a measured one from the Crystallography Open Database", "space_group": "P-1", "cell": {"a": 8.375, "b": 9.208, "c": 10.72, "alpha": 100.29, "beta": 101.5, "gamma": 116.11}, "sites": [["C", "2i", 0.0169, 0.2792, 0.0166], ["C", "2i", 0.0243, 0.8304, 0.9066], ["C", "2i", 0.036, 0.9721, 0.7616], ["C", "2i", 0.1236, 0.7602, 0.0962], ["C", "2i", 0.1811, 0.413, 0.6916], ["C", "2i", 0.1981, 0.573, 0.728], ["C", "2i", 0.1988, 0.9744, 0.942], ["C", "2i", 0.2029, 0.3512, 0.5736], ["C", "2i", 0.241, 0.678, 0.6502], ["C", "2i", 0.2462, 0.4572, 0.4945], ["C", "2i", 0.2669, 0.6197, 0.5318], ["C", "2i", 0.2701, 0.2917, 0.2897], ["C", "2i", 0.2974, 0.9042, 0.1334], ["C", "2i", 0.324, 0.5886, 0.346], ["C", "2i", 0.3376, 0.0132, 0.0586], ["H", "2i", 0.0011, 0.9985, 0.3132], ["H", "2i", 0.1016, 0.6883, 0.1493], ["H", "2i", 0.1342, 0.375, 0.0405], ["H", "2i", 0.1544, 0.3464, 0.7485], ["H", "2i", 0.1796, 0.6096, 0.8078], ["H", "2i", 0.1891, 0.2432, 0.5481], ["H", "2i", 0.2525, 0.785, 0.6759], ["H", "2i", 0.2822, 0.9171, 0.4644], ["H", "2i", 0.322, 0.2405, 0.3451], ["H", "2i", 0.3443, 0.3255, 0.2306], ["H", "2i", 0.3542, 0.6089, 0.2697], ["H", "2i", 0.3861, 0.0915, 0.5009], ["H", "2i", 0.3887, 0.9272, 0.2112], ["H", "2i", 0.4384, 0.2833, 0.8976], ["H", "2i", 0.4542, 0.1104, 0.0848], ["H", "2i", 0.495, 0.5476, 0.0969], ["O", "2i", 0.2756, 0.0078, 0.4768], ["O", "2i", 0.464, 0.6203, 0.0805], ["N", "2i", 0.0791, 0.1676, 0.2107], ["N", "2i", 0.2039, 0.0622, 0.8488], ["N", "2i", 0.2831, 0.4407, 0.3742], ["N", "2i", 0.3169, 0.7003, 0.4364]]}}, "values": {"formation_energy_eV_per_atom": -0.166, "energy_above_hull_meV_per_atom": 168, "cohesive_energy_eV_per_atom": 4.97, "band_gap_eV": 3.43, "gap_is_direct": true, "least_direct_gap_eV": 3.43, "density_g_per_cm3": 1.47, "volume_Å3_per_atom": 8.69, "magnetic_order": "none", "covalent_groups_of_non_metals_per_formula_unit": {"C15H12N4": 1, "H2O": 2}, "dimensions_of_bonding": 0, "is_polar": false, "nearest_neighbours_Å": {"H–O": 0.97, "C–H": 1.08, "C–N": 1.31}, "neighbours": {"C1, C4, C5, C6, C8, C9, C13 and C15": "1 H at 1.08 to 1.09 Å and 2 C at 1.39 to 1.40 Å (C–C–C 116 to 122°)", "C2, C7, C10 and C11": "1 N at 1.38 to 1.39 Å and 2 C at 1.39 to 1.41 Å", "C3 and C14": "1 H at 1.08 to 1.09 Å and 2 N at 1.31 to 1.37 Å (N–C–N 113°)", "C12": "2 H at 1.09 Å (109° apart) and 2 N at 1.44 and 1.45 Å (N–C–N 112°)", "H1, H2, H3, H4, H5, H6, H7, H9, H10, H11, H13 and H15": "1 C at 1.08 to 1.09 Å", "H8 and H14": "1 O at 0.98 to 0.99 Å, facing 1 N at 1.79 to 1.92 Å (O–H···N 168 to 172°)", "H12": "1 O at 0.97 Å, facing 1 N at 2.01 Å (O–H···N 169°)", "H16": "1 O at 0.97 Å, facing 1 O at 2.20 Å (O–H···O 121°)", "O1 and O2": "2 H at 0.97 to 0.99 Å (103 to 104° apart)", "N1 and N3": "3 C at 1.36 to 1.45 Å", "N2 and N4": "2 C at 1.31 to 1.39 Å (105° apart)"}, "lowest_mixture_of_other_formulas": [{"formula": "C", "share_of_atoms": 0.405}, {"formula": "NH3·H2O", "space_group": "Pbca", "share_of_atoms": 0.378, "formation_energy_eV_per_atom": -0.675}, {"formula": "NH3", "space_group": "P2_13", "share_of_atoms": 0.216, "formation_energy_eV_per_atom": -0.365, "structure_is_from": "the Materials Project"}], "energy_above_that_mixture_meV_per_atom": 168}, "measured": ["Measured at 298 K: a = 8.375 Å, b = 9.208 Å, c = 10.720 Å, α = 100.29°, β = 101.50° and γ = 116.11° (Fang et al., Acta Crystallographica E, 2011; COD 2231332). The relaxed volume is 7.2% smaller. In the measured cell, the relaxed fractional coordinates put every atom but H within 0.22 Å of its measured place, and every H within 0.42 Å. A measured place of H is often rough, above all where it was found with X-rays, which hardly see H and put it too near the atom that it is bonded to."], "notes_on_the_results": {"notes": ["DFT reaches this structure both by itself and after a learned potential has taken the relaxation's first steps. No distortion of lower symmetry was looked for, except any that an order of spins or orbitals brings, so the crystal may be unstable against one.", "Its volume ends 7% smaller than in the measured structure from which it began. The calculation leaves out thermal and zero-point expansion.", "The strongest bonds, judged by their lengths, form separate C₁₅H₁₂N₄ and H₂O groups, and the shortest contact between those is H–N at 1.79 Å. Between atoms other than H it is O–N at 2.78 Å.", "No moments survive from a start with parallel spins.", "The band gap is direct, at the zone-boundary point k = (0, 0, 0.5). The valence bands are as high at Γ, to within 0.01 eV. Here k is in the reciprocal axes of the conventional cell."]}, "run_times": {"relaxation_and_ground_state": ["The learned potential PET-MAD, first guess at the structure, which DFT may not use (74 atoms): 78 s on 4 vCPUs (AMD EPYC).", "r²SCAN+rVV10 single point, 2 runs (74 atoms, 18 k-points, spin-polarised): 29 to 31 s each on 16 vCPUs (Intel Xeon).", "r²SCAN+rVV10 relaxation, 3 runs (74 atoms): from 44 s (75 k-points, 2 steps) to 72 s (18 k-points, 14 steps) on 16 vCPUs (Intel Xeon), summing to 2.7 min.", "r²SCAN+rVV10 single point with band energies, 2 runs (74 atoms, 18 k-points): 17 s (bands at 14 k-points) and 47 s (bands at 97 k-points) on 16 vCPUs (Intel Xeon).", "Together these used 81 vCPU-minutes."]}}